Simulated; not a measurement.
{"formula": "Y3Ni13B2", "space_group": "P6/mmm", "property": "electric field gradients and quadrupole couplings", "method": {"name": "r²SCAN", "program": "our DFT code", "known_error": "In our tests on 74 crystals, none a known magnet or with a U, 83 quadrupole couplings lay typically 10% from the measured ones, but small ones can be far off, and in four salts with nearly degenerate d orbitals Fe's Mössbauer splittings were mostly 1.6 to 3 times too large."}, "notes": ["The gradients are for atoms at rest. Vzz is the tensor's principal value of largest size. A coupling is the size of eQVzz/h, for the isotope's tabulated quadrupole moment Q (Stone, IAEA, INDC(NDS)-0833, 2021). A site's number counts its element's sites in the structure's order.", "The gradients are those of the magnetic state, whose order, uneven filling of the orbitals or slight distortion can give a site a gradient or an asymmetry that the structure's symmetry forbids. Where it makes a site's atoms differ, the largest is given. An NQR line leaves out the hyperfine field of that order, which would split it."], "caution": "Some of these results are doubtful; see the notes after them.", "values": {"sites": {"Y1": {"Vzz_1e21_V_per_m2": 8.65, "asymmetry": 0.0}, "Y2": {"Vzz_1e21_V_per_m2": 6.7, "asymmetry": 0.0}, "Ni1": {"Vzz_1e21_V_per_m2": -0.58, "asymmetry": 0.92, "isotope": "61Ni", "quadrupole_coupling_size_MHz": 2.28, "highest_NQR_line_MHz": 1.29}, "Ni2": {"Vzz_1e21_V_per_m2": null}, "Ni3": {"Vzz_1e21_V_per_m2": -3.61, "asymmetry": 0.03, "isotope": "61Ni", "quadrupole_coupling_size_MHz": 14.1, "highest_NQR_line_MHz": 7.07}, "B": {"Vzz_1e21_V_per_m2": -0.61, "asymmetry": 0.0, "Vzz_axis": "along c", "isotope": "11B", "quadrupole_coupling_size_MHz": 0.599, "highest_NQR_line_MHz": 0.299}}}, "structure": {"cell": {"a": 4.911, "c": 10.795}, "sites": [["Y", "1a", 0, 0, 0], ["Y", "2e", 0, 0, 0.3272], ["Ni", "3g", 0.5, 0, 0.5], ["Ni", "4h", "1/3", "2/3", 0.3198], ["Ni", "6i", 0.5, 0, 0.1338], ["B", "2c", "1/3", "2/3", 0]], "relaxed_in": "r²SCAN", "starting_structure": "a calculated one from the Materials Project"}, "ground_state": {"method": "r²SCAN", "program": "our DFT code", "energy_above_hull_meV_per_atom": 2, "magnetic_order": "antiferromagnetic", "kind_of_order_is_decided_in_this_method": false}, "notes_on_the_results": {"notes": ["In 10²¹ V/m², Vzz comes out as +0.28 (asymmetry 0.00) at Ni2. That isn't given as a value, since it changes much with the k-points.", "By Löwdin's projections, B's p orbital along the axis of Vzz holds 1.02 electrons, and the two across it 0.90 each on average. These counts move charge from anions to cations, so they compare only between sites with like neighbours, and to about 0.03 electron. In our tests an imbalance of under 0.2 electron followed the gradient poorly.", "The gradient at Ni1 and Ni3 is less sure than the known error says. In our repeats of gradients over 0.3 × 10²¹ V/m² that passed our other checks, our DFT code's and VASP's sizes differed by over a quarter at 17 of 48 sites of Ni and 12 of 44 of Ir, against 4% of all others.", "At Y1, Y2, Ni1 and Ni3, a coarser mesh of k-points may change the gradient by up to a quarter, or by 0.04 × 10²¹ V/m² where it is small.", "Where the asymmetry is near 1, Vzz's sign and axis say little.", "The remaining notes are on the crystal's structure and ground state.", "The magnetic order is undecided, since the lowest states are too close to rank with confidence. DFT often gives a metal weak moments that the real one lacks, so this one's may not be real."]}, "run_times": {"this_property": ["Our DFT code, r²SCAN single point with electric field gradients, 2 runs (36 atoms, spin-polarised): 48 s (162 k-points) and 67 s (363 k-points) on 16 vCPUs (AMD EPYC).", "Our DFT code, r²SCAN single point (36 atoms, 300 k-points, spin-polarised): 69 s on 16 vCPUs (AMD EPYC).", "Together these used 49 vCPU-minutes."]}}